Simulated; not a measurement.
{"formula": "LaCuAl", "space_group": "P-62m", "property": "electric field gradients and quadrupole couplings", "method": {"name": "r²SCAN", "program": "dft", "known_error": "In our tests on 74 crystals, 83 quadrupole couplings of various elements lay typically 10% from the measured ones, and within 25% four times in five, though small ones can be far off."}, "notes": ["The gradients are for atoms at rest. Vzz is the tensor's principal value of largest size. A coupling is the size of eQVzz/h, for the isotope's tabulated quadrupole moment Q (Stone, IAEA, INDC(NDS)-0833, 2021). A site's number counts its element's sites in the structure's order."], "caution": "Some of these results are doubtful; see the notes after them.", "structure": {"cell": {"a": 7.291, "c": 4.178}, "sites": [["La", "3f", 0.423, 0, 0], ["Cu", "1a", 0, 0, 0], ["Cu", "2d", "1/3", "2/3", 0.5], ["Al", "3g", 0.7777, 0, 0.5]], "relaxed_in": "r²SCAN", "starting_structure": "a calculated one from the Alexandria database"}, "values": {"sites": {"La": {"Vzz_1e21_V_per_m2": 10.4, "asymmetry": 0.4, "isotope": "139La", "quadrupole_coupling_size_MHz": 51.6, "highest_NQR_line_MHz": 10.9}, "Cu1": {"Vzz_1e21_V_per_m2": -0.95, "asymmetry": 0.0, "Vzz_axis": "along c", "isotope": "63Cu", "quadrupole_coupling_size_MHz": 5.08, "highest_NQR_line_MHz": 2.54}, "Cu2": {"Vzz_1e21_V_per_m2": 6.63, "asymmetry": 0.0, "Vzz_axis": "along c", "isotope": "63Cu", "quadrupole_coupling_size_MHz": 35.3, "highest_NQR_line_MHz": 17.6}, "Al": {"Vzz_1e21_V_per_m2": 0.61, "asymmetry": 0.47, "isotope": "27Al", "quadrupole_coupling_size_MHz": 2.15, "highest_NQR_line_MHz": 0.619}}}, "ground_state": {"method": "r²SCAN", "program": "dft", "energy_above_hull_meV_per_atom": 0, "magnetic_order": "none"}, "notes_on_the_results": {"notes": ["By Löwdin's projections, Cu1's d orbitals hold 9.67 electrons, and dxy + dx²−y² − (dxz + dyz)/2 − dz² is +0.04, with z along the axis of Vzz; Cu2's d orbitals hold 9.67 electrons, and dxy + dx²−y² − (dxz + dyz)/2 − dz² is +0.03, with z along the axis of Vzz. These counts move charge from anions to cations, so they compare only between sites with like neighbours, and to about 0.03 electron. A positive imbalance makes Vzz more positive, but uneven p orbitals, which aren't counted, often outweigh it.", "At La and Al, a coarser mesh of k-points may change the gradient by up to a quarter, or by 0.04 × 10²¹ V/m² where it is small."]}, "run_times": {"this_property": ["r²SCAN single point with electric field gradients (9 atoms, 2,420 k-points): 21 s on 16 vCPUs (AMD EPYC).", "r²SCAN single point with electric field gradients (9 atoms, 1,215 k-points): 48 s on 4 vCPUs (AMD EPYC).", "r²SCAN single point (9 atoms, 588 k-points): 31 s on 4 vCPUs (AMD EPYC).", "Together these used 11 vCPU-minutes."]}}